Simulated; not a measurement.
{"formula": "Ta3SiC2", "space_group": "P6_3/mmc", "property": "surface energy and work function", "of": {"face": "(1 0 -1 0)", "termination": "0.5 Si (out of TaSi), with Ta (out of TaC) at 0.91 Å, C (out of TaC) at 1.82 Å, TaSi0.5 (out of TaSi) at 2.73 Å and TaC at 3.64 Å beneath it as cut"}, "method": {"name": "r²SCAN on a slab", "program": "dft", "known_error": "In our r²SCAN tests, work functions were 0.2 eV too low on average and up to 0.7 (37 faces of 16 crystals), and five elements' mean surface energies within 21% of measurement; compounds' are untested."}, "notes": ["The surface stress is rough: in our test on one face of a metal, it went from 0.8 to 1.9 N/m with the mesh and the thickness.", "The cut isn't flat, but goes round some atoms.", "The cut breaks 35.6 Ta–Ta (3.11 to 3.15 Å), 14.2 Ta–C (2.19 to 2.24 Å) and 7.1 Ta–Si (2.66 Å) bonds per nm², for the two new faces together.", "The slab is bare and stoichiometric. A learned potential (PET-OMat) chose its cut and starting positions, from which r²SCAN relaxed it. A reconstruction may have been missed, and no other thickness was tried.", "The values leave out spin–orbit coupling."], "values": {"surface_energy_J_per_m2": 1.74, "work_function_eV": 3.88, "tensile_surface_stress_averaged_over_directions_N_per_m": 2.8, "outer_atoms_move_out_from_slab_middle_A": {"Si": 0.0}}, "structure": {"cell": {"a": 3.155, "c": 17.813}, "sites": [["Ta", "2a", 0, 0, 0], ["Ta", "4f", "1/3", "2/3", 0.1415], ["Si", "2b", 0, 0, 0.25], ["C", "4f", "1/3", "2/3", 0.5728]], "relaxed_in": "r²SCAN", "starting_structure": "a calculated one from the Open Quantum Materials Database", "slab": {"atoms": 48, "thickness_A": 10.9, "surface_cell": {"a": 3.15, "b": 17.81, "gamma": 90.0}}}, "ground_state": {"method": "r²SCAN", "program": "dft", "energy_above_hull_meV_per_atom": 77, "magnetic_order": "none"}, "run_times": {"this_property": ["The learned potential PET-OMat, first guess at the structure, which DFT may not use (12 atoms): 7 s on 4 vCPUs (Intel Xeon).", "The learned potential PET-OMat, screening and relaxations of candidate slabs, 4 runs: from 32 s to 2.8 min (both of those: at most 112 atoms, 1 face) on 16 vCPUs, summing to 7.0 min.", "r²SCAN relaxation in a fixed cell (48 atoms, 36 k-points, cell with vacuum, 7 steps): 79 s on 16 vCPUs (AMD EPYC).", "r²SCAN single point (48 atoms, 72 k-points, cell with vacuum): 4 s on one H100 GPU.", "r²SCAN single point, 2 runs (12 atoms): 61 s (1,728 k-points) and 87 s (1,296 k-points) on 4 vCPUs (Intel Xeon 6975P-C).", "r²SCAN relaxation in a fixed cell, 3 runs (cell with vacuum): from 10 s (12 atoms, 144 k-points, 5 steps) to 91 s (48 atoms, 24 k-points, 7 steps) on 16 vCPUs (AMD EPYC), summing to 2.2 min.", "r²SCAN single point, 2 runs (12 atoms): 19 s (1,296 k-points) and 25 s (324 k-points, cell with vacuum) on 4 vCPUs (AMD EPYC).", "r²SCAN single point, 3 runs: from 25 s (24 atoms, 720 k-points) to 92 s (48 atoms, 54 k-points, cell with vacuum) on 16 vCPUs (AMD EPYC), summing to 2.5 min.", "Together these used 3.7 vCPU-hours and 4 s of an H100.", "These runs were for 4 cuts of its faces together."]}}